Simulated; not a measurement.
{"formula": "Sr3CuTa2O9", "space_group": "C2/m", "property": "magnetic ground state among collinear orders", "method": {"name": "r²SCAN+U (U = 3 eV on Cu)", "program": "dft", "known_error": "It can choose the wrong order, or give one to a crystal that really has none, and on three antiferromagnets of divalent Cu in our tests, r²SCAN with a U made the strongest coupling 1.3 to 1.9 times the measured one. Its competing phases and elements may have used one too. Put on one zero, their energies agreed within 0.13 meV per atom in nine of ten, but about one magnetic run in fifty ended in another state."}, "notes": ["The moments are spins alone, and a site's is that within a sphere whose radius is about 0.4 of its atom's shortest bond.", "A label such as O4 counts that element's sites, in the structure's order.", "The values with spin–orbit coupling rest on a further run, with no atom moved and the spins started along c. All the others leave it out.", "In our tests on ten oxides and oxychlorides of divalent Cu, the gap in r²SCAN with a U missed measured ones by 0.4 eV on average, and was from 1.0 too narrow to 0.4 too wide.", "With a U, an order of the d orbitals can distort a crystal far more than it really does."], "caution": "Some of these results are doubtful; see the notes after them.", "structure": {"cell": {"a": 10.011, "b": 5.556, "c": 6.99, "beta": 93.34}, "sites": [["Sr", "2a", 0, 0, 0], ["Sr", "4i", 0.3327, 0, 0.6654], ["Cu", "2c", 0, 0, 0.5], ["Ta", "4i", 0.3416, 0, 0.1782], ["O", "2b", 0, 0.5, 0], ["O", "4e", 0.25, 0.25, 0], ["O", "4i", 0.1965, 0, 0.341], ["O", "8j", 0.0652, 0.2476, 0.6825]], "relaxed_in": "r²SCAN+U (U = 3 eV on Cu)", "starting_structure": "a calculated one from the Alexandria database"}, "values": {"magnetic_order": "antiferromagnetic", "kind_of_order_is_decided_in_this_method": true, "net_moment_μB_per_formula_unit": 0.0, "site_moments_μB": {"Cu": [0.75, -0.75], "O4": [0.05, -0.05]}, "with_spin_orbit": {"sizes_of_spin_moments_μB": {"Cu": 0.75}}, "without_it_on_the_same_k_points": {"sizes_of_spin_moments_μB": {"Cu": 0.75}}, "list_of_orders": [{"order": "the ground state's order (spins opposed in none of the Cu–Cu pairs at 5.56 Å, none at 5.72 Å and all at 6.99 Å)", "energy_meV_per_magnetic_atom": -0.9}, {"order": "spins opposed in all of the Cu–Cu pairs at 5.56 Å, half at 5.72 Å and none at 6.99 Å", "energy_meV_per_magnetic_atom": -0.8}, {"order": "spins opposed in all of the Cu–Cu pairs at 5.56 Å, half at 5.72 Å and all at 6.99 Å", "energy_meV_per_magnetic_atom": -0.8}, {"order": "spins opposed in none of the Cu–Cu pairs at 5.56 Å, all at 5.72 Å and none at 6.99 Å", "energy_meV_per_magnetic_atom": -0.8}, {"order": "parallel spins", "energy_meV_per_magnetic_atom": 0}]}, "ground_state": {"method": "r²SCAN+U", "program": "dft", "energy_above_hull_meV_per_atom": 4}, "notes_on_the_results": {"notes": ["By their coarse meshes of k-points, the list's energies can be several meV off.", "The crystal's relaxation began in space group P-3m1 with 15 atoms in the primitive cell, and didn't keep that symmetry.", "Spins are parallel out to 5.72 Å, and opposed in all of the Cu–Cu pairs at 6.99 Å and in all at 8.81 Å. The spins form alternating (001) layers, 7.0 Å apart.", "This is the lowest state found from seven collinear starts. The list's distances and energies, per Cu, are from rougher runs with fewer k-points, on the structure relaxed from parallel spins. With the full k-points, and relaxed only where that promised a gain, this state lies 0.9 meV per Cu below parallel spins. Relaxing this order promised next to no gain, so its structure is the one to which the parallel start relaxed. The list leaves out further states, from +0.1 up.", "The electrons with a U may settle in several states, and this is the lowest that a search found in this cell. The orbitals with a U have less symmetry than the starting structure, and the atoms were free to follow. A run that starts from free atoms' orbitals, with high parallel spins, ends instead in a metal. That lies 28 meV per atom above the lowest state that a search of the orbitals finds, with both on a starting guess that a learned potential had relaxed and DFT hadn't."]}}